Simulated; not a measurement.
{"formula": "Nb2Co12P7", "space_group": "P-6", "property": "electric field gradients and quadrupole couplings", "method": {"name": "r²SCAN", "program": "dft", "known_error": "In our tests on 74 crystals, none a known magnet or with a U, 83 quadrupole couplings lay typically 10% from the measured ones, but small ones can be far off, and in four salts with nearly degenerate d orbitals Fe's Mössbauer splittings were mostly 1.6 to 3 times too large."}, "notes": ["The gradients are for atoms at rest. Vzz is the tensor's principal value of largest size. A coupling is the size of eQVzz/h, for the isotope's tabulated quadrupole moment Q (Stone, IAEA, INDC(NDS)-0833, 2021). A site's number counts its element's sites in the structure's order.", "The gradients are those of the magnetic state, whose order, uneven filling of the orbitals or slight distortion can give a site a gradient or an asymmetry that the structure's symmetry forbids. Where it makes a site's atoms differ, the largest is given. An NQR line leaves out the hyperfine field of that order, which would split it.", "The remaining notes are on the crystal's structure and ground state.", "r²SCAN can give a metal moments that are too large, or that the real one lacks, and can choose the wrong order."], "caution": "Some of these results are doubtful; see the notes after them.", "structure": {"cell": {"a": 8.804, "c": 3.498}, "sites": [["Nb", "1a", 0, 0, 0], ["Nb", "1d", "1/3", "2/3", 0.5], ["Co", "3j", 0.1013, 0.3981, 0], ["Co", "3j", 0.3895, 0.2132, 0], ["Co", "3k", 0.0541, 0.7721, 0.5], ["Co", "3k", 0.5366, 0.1047, 0.5], ["P", "1e", "2/3", "1/3", 0], ["P", "3j", 0.081, 0.6296, 0], ["P", "3k", 0.2561, 0.0437, 0.5]], "relaxed_in": "r²SCAN", "starting_structure": "a calculated one from the Materials Project"}, "values": {"sites": {"Nb1": {"Vzz_1e21_V_per_m2": 1.78, "asymmetry": 0.0, "Vzz_axis": "along c", "isotope": "93Nb", "quadrupole_coupling_size_MHz": 13.7, "highest_NQR_line_MHz": 2.29}, "Nb2": {"Vzz_1e21_V_per_m2": 0.78, "asymmetry": 0.0, "Vzz_axis": "along c", "isotope": "93Nb", "quadrupole_coupling_size_MHz": 6.05, "highest_NQR_line_MHz": 1.01}, "Co1": {"Vzz_1e21_V_per_m2": 1.32, "asymmetry": 0.78, "isotope": "59Co", "quadrupole_coupling_size_MHz": 13.5, "highest_NQR_line_MHz": 2.7}, "Co2": {"Vzz_1e21_V_per_m2": -2.65, "asymmetry": 0.38, "isotope": "59Co", "quadrupole_coupling_size_MHz": 26.9, "highest_NQR_line_MHz": 5.69}, "Co3": {"Vzz_1e21_V_per_m2": 1.58, "asymmetry": 0.55, "isotope": "59Co", "quadrupole_coupling_size_MHz": 16.0, "highest_NQR_line_MHz": 3.33}, "Co4": {"Vzz_1e21_V_per_m2": -1.68, "asymmetry": 0.82, "isotope": "59Co", "quadrupole_coupling_size_MHz": 17.1, "highest_NQR_line_MHz": 3.39}, "P1": {"Vzz_1e21_V_per_m2": 5.11, "asymmetry": 0.0}, "P2": {"Vzz_1e21_V_per_m2": -1.89, "asymmetry": 0.23}, "P3": {"Vzz_1e21_V_per_m2": 1.55, "asymmetry": 0.77}}}, "ground_state": {"method": "r²SCAN", "program": "dft", "energy_above_hull_meV_per_atom": 0, "magnetic_order": "ferromagnetic"}, "notes_on_the_results": {"notes": ["By Löwdin's projections, Nb1's d orbitals hold 4.46 electrons, and dxy + dx²−y² − (dxz + dyz)/2 − dz² is +0.11, with z along the axis of Vzz; Nb2's d orbitals hold 4.42 electrons, and dxy + dx²−y² − (dxz + dyz)/2 − dz² is +0.09, with z along the axis of Vzz. These counts move charge from anions to cations, so they compare only between sites with like neighbours, and to about 0.03 electron. A positive imbalance makes Vzz more positive, but uneven p orbitals, which aren't counted, often outweigh it.", "At Co1, Co2, Co3, Co4, P1, P2 and P3, a coarser mesh of k-points may change the gradient by up to a quarter, or by 0.04 × 10²¹ V/m² where it is small.", "Where the asymmetry is near 1, Vzz's sign and axis say little."]}, "run_times": {"this_property": ["r²SCAN single point with electric field gradients, 2 runs (21 atoms, spin-polarised): 89 s (504 k-points) and 3.1 min (1,152 k-points) on 16 vCPUs (AMD EPYC).", "r²SCAN single point (21 atoms, 504 k-points, spin-polarised): 2.0 min on 16 vCPUs (AMD EPYC).", "Together these used 1.8 vCPU-hours."]}}